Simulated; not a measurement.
{"property": "segregation of a dopant, solute or vacancy to a planar fault", "host": "Ru", "host_structure": "hcp", "fault": "I1 stacking fault on (0 0 0 1)", "guest": "V on a site of Ru", "series": ["Guests on sites of Ru at the I1 stacking fault on (0 0 0 1) in hcp Ru"], "definition": "A segregation energy is that of the cell with the guest at a site, less that with it at the reference, 10.7 Å from the fault's middle. A negative one means that the fault binds the guest.", "method": "r²SCAN, with plane waves and PAW, in a fixed periodic cell of 132 sites, in which the faults lie 23 Å apart and the guest 9.4 Å from its images. The learned potential PET-MAD, which knows no charge, relaxed 15 starts, with the guest or its neighbours pushed off each site. r²SCAN relaxed every atom, from each ideal site, keeping each start's symmetry. The plane waves faded out smoothly about a cutoff of 450 eV, with Gaussian smearing of 0.2 eV, and energies are taken to zero width. It was relaxed on 4×4×1 k-points, and its energy is on 7×7×2. The DFT code's search for lower electronic states ran on each final structure, on the coarser mesh, and included magnetic ones. PBEsol and RPBE repeated the main sites as single points on r²SCAN's structures, at 360 and 360 eV. The structures were scaled by 0.996 for PBEsol and 1.011 for RPBE, which brings the pure host to that functional's own volume. There is no spin–orbit coupling, and no vibration or temperature. Neighbours are listed out to 3.22 Å, or to 1.22 times the nearest one's distance if that is more.", "known_errors": "No segregation energy has been checked directly. The changes that they imply in an intrinsic fault's energy missed their check against four measured alloys of Cu and Ag, with 5 to 10% of solute: all fell, as measured, but the median error was 75% (8 mJ/m²), and the three of Cu fell too far. Wider or longer cells, or denser k-meshes, moved the energies of ten substitutional solutes in nonmagnetic elemental metals by 0.005 eV (5%) on average, and at most by 0.02. Larger cells weren't tried in compounds. A search with three times the starts and no symmetry changed one of 13 cases drawn at random, none of them an interstitial, by over 0.01 eV. That was Ni in TiN, by 0.06, which can leave its site in several directions. A metal's expansion is an estimate, corrected by the finer mesh's stress and a guessed stiffness, and can differ by 0.05 Å from its relaxed structure's.", "doubts": ["Some of these results are doubtful; see the notes after them."], "segregation_energy_on_the_site_nearest_the_fault's_middle_eV": {"r2SCAN": -0.027, "PBEsol": -0.02, "RPBE": -0.022}, "agreement": "The methods agree on the sign. They span 0.007, or 30% of their mean size.", "lowest_site_near_the_fault": {"height_ang": -4.28, "segregation_energy_eV": {"r2SCAN": -0.031, "PBEsol": -0.025, "RPBE": -0.026}}, "sites": [{"height_ang": 0.0, "segregation_energy_eV": {"r2SCAN": -0.027, "PBEsol": -0.02, "RPBE": -0.022}, "r2SCAN": {"without_the_guest": {"stacking": "cubic", "neighbours_ang": "6 Ru at 2.673, 6 Ru at 2.704", "bader_charge_e": -0.01}, "neighbours_ang": "4 Ru at 2.655, 2 Ru at 2.661, 6 Ru at 2.711", "move_off_the_site_ang": 0.0, "bader_charge_e": 1.16, "segregation_on_the_coarser_mesh_eV": -0.015}}, {"height_ang": -2.17, "segregation_energy_eV": {"r2SCAN": -0.026, "PBEsol": -0.025, "RPBE": -0.026}, "r2SCAN": {"without_the_guest": {"stacking": "hexagonal", "neighbours_ang": "3 Ru at 2.622, 3 Ru at 2.673, 6 Ru at 2.704", "bader_charge_e": 0.0}, "neighbours_ang": "3 Ru at 2.607, 3 Ru at 2.680, 6 Ru at 2.697", "move_off_the_site_ang": 0.01, "bader_charge_e": 1.17, "segregation_on_the_coarser_mesh_eV": -0.038}}, {"height_ang": -4.28, "segregation_energy_eV": {"r2SCAN": -0.031, "PBEsol": -0.025, "RPBE": -0.026}, "r2SCAN": {"without_the_guest": {"stacking": "hexagonal", "neighbours_ang": "3 Ru at 2.622, 3 Ru at 2.643, 6 Ru at 2.704", "bader_charge_e": 0.01}, "neighbours_ang": "3 Ru at 2.584, 3 Ru at 2.660, 6 Ru at 2.697", "move_off_the_site_ang": 0.03, "bader_charge_e": 1.17, "segregation_on_the_coarser_mesh_eV": -0.036}}, {"height_ang": -8.55, "segregation_energy_eV": {"r2SCAN": 0.031}, "r2SCAN": {"without_the_guest": {"stacking": "hexagonal", "neighbours_ang": "3 Ru at 2.641, 3 Ru at 2.649, 6 Ru at 2.704", "bader_charge_e": 0.0}, "neighbours_ang": "1 Ru at 2.622, 2 Ru at 2.630, 3 Ru at 2.639, 6 Ru at 2.699", "move_off_the_site_ang": 0.01, "bader_charge_e": 1.16, "segregation_on_the_coarser_mesh_eV": 0.024}}, {"height_ang": -10.68, "role": "the reference", "stands_at_eV": 0.0, "r2SCAN": {"without_the_guest": {"stacking": "hexagonal", "neighbours_ang": "6 Ru at 2.640, 6 Ru at 2.704", "bader_charge_e": 0.0}, "neighbours_ang": "1 Ru at 2.620, 2 Ru at 2.627, 3 Ru at 2.633, 6 Ru at 2.698", "move_off_the_site_ang": 0.01, "bader_charge_e": 1.17}}], "change_in_the_fault's_energy_for_each_percent_of_those_sites_mJ_per_m2": {"about": "It's an estimate for dilute guests spread at random, with no segregation. One part sums the energies on the 5 atomic planes of Ru nearest the fault, and is uncertain by about 3.9, from the reference alone. The other is from the fault's own stress, as each per cent changes the lattice by −0.009%, taken as alike along all axes.", "r2SCAN": -3.7, "its_parts": {"from_the_sites": -3.6, "from_the_lattice": -0.1}}, "relaxation_volume_at_the_reference_from_the_cell's_pressure_r2SCAN_ang3": -0.4, "clean_fault_r2SCAN": {"energy_mJ_per_m2": 353, "expansion_along_the_normal_ang": 0.04, "volume_for_each_site_ang3": 13.52}, "perfect_crystal_r2SCAN": {"space_group": "P6_3/mmc (194)", "unstrained_cell_to_which_the_indices_refer": {"a_ang": 2.704, "b_ang": 2.704, "c_ang": 4.263, "alpha": 90.0, "beta": 90.0, "gamma": 120.0}, "bulk_modulus_at_fixed_shape_and_sites_GPa": 338}, "structures_r2SCAN": {"about": "The atoms are those nearest the guest, in Å from it, with z along the fault's normal.", "cell_ang": [[8.113, -4.684, 0.0], [0.0, 9.368, 0.0], [-1.352, 0.781, 23.483]], "at_a_height_of_0.0_ang": ["V 0.000 0.000 0.000", "Ru 0.004 1.550 -2.155", "Ru 1.341 0.778 2.155", "Ru -1.341 -0.778 -2.155", "Ru -0.004 -1.550 2.155", "Ru -1.349 0.779 2.157", "Ru 1.349 -0.779 -2.157", "Ru 2.710 0.001 0.000", "Ru 1.354 -2.348 0.000", "Ru -2.710 -0.001 0.000", "Ru -1.354 2.348 0.000", "Ru 1.356 2.349 0.000", "Ru -1.356 -2.349 0.000", "Ru 2.696 -1.556 2.164", "Ru -2.696 1.556 -2.164", "Ru -0.004 3.121 2.165", "Ru 2.705 1.557 -2.165", "Ru -2.705 -1.557 2.165", "Ru 0.004 -3.121 -2.165", "Ru 0.007 -0.004 -4.266", "Ru -0.007 0.004 4.266", "Ru 1.346 -3.899 2.173", "Ru -1.346 3.899 -2.173", "Ru 1.355 3.900 -2.173", "Ru 2.700 3.123 2.173", "Ru -2.700 -3.123 -2.173", "Ru -1.355 -3.900 2.173", "Ru 2.709 -3.124 -2.172", "Ru 4.060 -0.784 -2.172", "Ru -4.060 0.784 2.172"], "at_the_reference": ["V 0.000 0.000 0.000", "Ru -1.338 0.773 2.115", "Ru 1.351 0.774 2.116", "Ru 0.006 -1.557 2.116", "Ru 1.341 0.779 -2.128", "Ru -0.004 -1.550 -2.128", "Ru -1.348 0.778 -2.127", "Ru 1.342 2.340 -0.005", "Ru -1.355 -2.332 -0.005", "Ru 2.698 -0.009 -0.005", "Ru 1.357 -2.332 -0.005", "Ru -2.698 -0.009 -0.006", "Ru -1.341 2.341 -0.006", "Ru -2.697 -1.564 2.120", "Ru 0.006 3.118 2.120", "Ru 2.699 -1.558 -2.131", "Ru -2.706 -1.558 -2.131", "Ru 2.710 -1.564 2.121", "Ru -0.003 3.122 -2.131", "Ru 0.005 -0.003 4.245", "Ru -0.009 0.005 -4.247", "Ru -4.049 0.778 2.122", "Ru -2.698 3.117 2.122", "Ru 2.711 3.117 2.122", "Ru -1.344 -3.906 2.122", "Ru 4.051 0.784 -2.132", "Ru 1.346 -3.900 -2.132", "Ru 2.701 3.123 -2.133", "Ru -1.354 -3.901 -2.133", "Ru 1.356 -3.906 2.122"]}, "notes_on_the_results": {"doubts": ["The two farthest sites differ by 0.031 eV, or 100% of the largest energy near the fault, so the reference is that uncertain."]}, "run_times": ["r²SCAN relaxation of the perfect crystal, in the DFT code (2 atoms): 19 s on 8 vCPUs (AMD EPYC).", "r²SCAN relaxation of a fault, with single points of it and of the perfect crystal, in the DFT code (11 atoms): 214 s on 16 vCPUs (AMD EPYC).", "a search of a guest's sites and forms on the learned potential PET-MAD (132 atoms): 49 s on 16 vCPUs (AMD EPYC).", "r²SCAN runs of the wide cell without a guest, in the DFT code, 2 runs (132 atoms): 170 to 324 s each on 16 vCPUs (AMD EPYC).", "r²SCAN relaxation and single point of a guest at one site, in the DFT code (132 atoms): 1,300 s on 32 vCPUs (AMD EPYC).", "r²SCAN relaxation and single point of a guest at one site, in the DFT code, 5 runs (132 atoms): 2,015 to 3,226 s each on 16 vCPUs (AMD EPYC).", "PBEsol search for the perfect crystal's volume, in the DFT code (2 atoms): 7 s on 8 vCPUs (AMD EPYC).", "PBEsol single points on r²SCAN's structures, in the DFT code, 4 runs (132 atoms): 524 to 927 s each on 16 vCPUs (AMD EPYC).", "RPBE search for the perfect crystal's volume, in the DFT code (2 atoms): 9 s on 8 vCPUs (AMD EPYC).", "RPBE single points on r²SCAN's structures, in the DFT code, 4 runs (132 atoms): 740 to 1,150 s each on 16 vCPUs (AMD EPYC)."]}